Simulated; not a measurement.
{"formula": "Sr2CuO2Br2", "space_group": "I4/mmm", "property": "relaxed structure and ground state", "method": {"name": "BLYP", "program": "dft", "in_general": "The crystal is relaxed with density functional theory in a plane-wave PAW code, using BLYP, a GGA functional, with spin. DFT starts from a learned potential's guess (PET-MAD or PET-OMat) where that lies near the starting structure, and from the starting structure too where the guess goes far. A few collinear magnetic orders are tried wherever a moment survives, and the relaxation keeps the starting symmetry unless such an order lowers it. All this is at 0 K, for perfectly ordered crystals, without zero-point energy, spin–orbit coupling, a Hubbard U or long-range dispersion forces."}, "caution": "Some of these results are doubtful; see the notes after them.", "structure": {"cell": {"a": 4.04, "c": 28.062}, "sites": [["Sr", "4e", 0, 0, 0.4386], ["Cu", "2a", 0, 0, 0], ["O", "4c", 0, 0.5, 0], ["Br", "4e", 0, 0, 0.1157]], "relaxed_in": "BLYP", "starting_structure": "a calculated one from the Materials Project", "before_relaxation": {"space_group": "I4/mmm", "cell": {"a": 3.994, "c": 18.932}, "sites": [["Sr", "4e", 0, 0, 0.4101], ["Cu", "2a", 0, 0, 0], ["O", "4c", 0, 0.5, 0], ["Br", "4e", 0, 0, 0.1679]]}}, "values": {"volume_Å3_per_atom": 32.72, "density_g_per_cm3": 3.12, "formation_energy_eV_per_atom": -2.03, "band_gap_eV": 0.0, "magnetic_order": "none"}, "notes_on_the_results": {"notes": ["Relaxed Sr₂CuO₂Br₂: space group I4/mmm, 7 atoms in the primitive cell, 32.72 Å³ per atom, 3.12 g/cm³", "Neighbours: Sr has 4 O at 2.66 Å and 4 Br at 3.24 Å [SrO₄Br₄ square antiprism]. Cu has 4 O at 2.02 Å and 2 Br at 3.25 Å [CuO₄Br₂ octahedron, uneven bonds]. O has 2 Cu at 2.02 Å (180° apart) and 4 Sr at 2.66 Å. Br has 4 Sr at 3.24 Å and 1 Cu at 3.25 Å. The shortest Sr–Cu distance is 3.34 Å and Sr–Sr 3.45 Å.", "The strongest bonds, judged by their lengths, form layers.", "DFT ends in this structure from a learned potential's guess, which lay near the starting structure.", "Formation energy: −2.030 eV per atom, from fcc Sr (space group Fm-3m), fcc Cu (space group Fm-3m), O₂ molecules and solid Br₂ (space group Cmce).", "Magnetism: no moments. Weak ones appear on a coarse mesh of k-points, but not on the finest.", "Band gap (BLYP): none, so it is a metal. The density of states at the Fermi level, averaged over about 0.1 eV, is 0.12 per eV per atom."], "on_the_method": {"caveats": ["Its layers, chains or molecules are all but unbound in this functional, so its volume probably depends on where the relaxation stopped."]}}, "run_times": {"this_calculation": ["BLYP single point, 9 runs: from 2 s (7 atoms, 100 k-points, light settings) to 21 s (7 atoms, 200 k-points, spin-polarised, light settings) on 4 vCPUs (AMD EPYC), summing to 80 s.", "BLYP single point (14 atoms, 100 k-points, spin-polarised, light settings): 7 s on 16 vCPUs (AMD EPYC).", "BLYP relaxation, unconverged (7 atoms, 400 k-points, spin-polarised, 30 steps): 2.7 min on 16 vCPUs (AMD EPYC).", "BLYP relaxation, 5 runs (spin-polarised): from 40 s (7 atoms, 243 k-points, 10 steps) to 3.1 min (7 atoms, 400 k-points, 17 steps) on 16 vCPUs, summing to 8.7 min.", "BLYP single point with band energies (7 atoms, 200 k-points, bands at 106 k-points): 9 s on 4 vCPUs (AMD EPYC).", "Together these used 3.2 vCPU-hours."]}}